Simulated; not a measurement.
{"formula": "Sc3N2", "space_group": "P-3m1", "property": "orbital make-up of the electronic states", "method": {"name": "r²SCAN, with Löwdin's projections of the states", "program": "our DFT code", "known_error": "In our tests on 61 crystals, our DFT code and VASP agreed within 0.05 eV on a centre and 1 point on a share nine times in ten, but another choice of orbitals often changes a share by 10 to 60% of itself, and typically moves a centre by 0.1 eV, or by 0.3 for an early metal's d and 0.7 for a metal's p."}, "notes": ["Our DFT code projects the states on free atoms' orbitals, made orthogonal by Löwdin's method, and our own script averages over energy, so counts and shares are approximate.", "A shell's centre is the mean energy of the middle 80% of its filled states, over all its element's atoms, and its marks are the means around their 10% and 90% points. Its count includes its share of the bonds, so a formally empty shell has one too.", "What a shell has below the lowest energy that is counted, as in the 2s bands of N, O and F, is left out, so its count can be short.", "Energies are from the Fermi level, and states are counted down to −12 eV. A shell may have gaps between its marks, so its centre is a mean and needn't be a level. Weight in a distant band can pull a mark far out, and the centre too.", "Densities of states are of both spins, and are converged to about 5%, except beside narrow peaks and in dips. Those at the Fermi level are averaged over about 0.1 eV, so beside a steep edge they take in its tail.", "The rest of the states lies in shells that aren't named, such as most elements' outer s, or in no orbital, as between the atoms. Most metals' empty p shells aren't projected on, so their neighbours' counts and shares take in part of that weight.", "The d shell of Sc is wide enough to take in part of the neighbours' states, so its weight in the filled states and at the Fermi level can be too high."], "structure": {"cell": {"a": 3.211, "c": 7.921}, "sites": [["Sc", "1a", 0, 0, 0], ["Sc", "2d", "1/3", "2/3", 0.3133], ["N", "2d", "1/3", "2/3", 0.8304]], "relaxed_in": "r²SCAN", "starting_structure": "a calculated one from the Alexandria database"}, "values": {"filled_shells": {"Sc 3d": {"electrons_per_atom": 1.6, "centre_eV": -2.86, "lower_mark_eV": -5.2, "upper_mark_eV": -0.4}, "N 2p": {"electrons_per_atom": 4.2, "centre_eV": -4.26, "lower_mark_eV": -5.4, "upper_mark_eV": -3.4}}, "states_at_the_fermi_level_per_eV_per_atom": 0.32, "mean_states_per_eV_per_atom_in_ranges_from_the_fermi_level": {"−1.5 to 0 eV": 0.31, "−0.3 to 0 eV": 0.27, "0 to 0.3 eV": 0.37, "0 to 1.5 eV": 0.61}, "shares_at_the_fermi_level_percent": {"Sc 3d": 93, "N 2p": 3, "the rest": 4}, "states_at_the_fermi_level_per_eV_per_atom_of_its_element": {"Sc 3d": 0.5, "N 2p": 0.026}}, "ground_state": {"method": "r²SCAN", "program": "our DFT code", "energy_above_hull_meV_per_atom": 13, "magnetic_order": "none"}, "notes_on_the_results": {"notes": ["Within 1.5 eV of the Fermi level the density of states, per eV and atom and averaged over about 0.1 eV, is highest (1.04) at +0.55 eV. It stays above half of that from +0.38 to +0.72 eV. Within 1.5 eV of the Fermi level it is lowest (0.22) at −0.45 eV."]}, "run_times": {"this_property": ["Our DFT code, r²SCAN single point with density of states (5 atoms, 845 k-points, 5,184-point k-mesh for the density of states): 19 s on 4 vCPUs (AMD EPYC)."]}}